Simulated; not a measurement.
{"formula": "NbFeRuIr", "space_group": "Pmmm", "property": "Mössbauer parameters", "of": {"nucleus": "193Ir"}, "method": {"name": "r²SCAN", "program": "dft", "known_error": "These runs use the DFT code's usual PAW data, as the ground state did."}, "notes": ["The hyperfine field rests on the calculated magnetic order, leaves out its orbital and dipolar parts, which can be as large, and isn't given as a value. It has hardly been tested at this nucleus, and may be several times off.", "Spin–orbit coupling is left out, which can move the gradients at and beside Ir. In our tests it moved some heavy elements' by next to nothing, and Bi's in Bi₂Se₃ by over half.", "The gradients are those of the magnetic state, whose order, uneven filling of the orbitals or slight distortion can give a site a gradient or an asymmetry that the structure's symmetry forbids.", "The remaining notes are on the crystal's structure and ground state.", "r²SCAN puts the magnetic metals Cr, Fe and Co too low in energy beside many of their compounds, so one that has been made can seem unstable, most of all where that element is among its competing phases.", "r²SCAN can give a metal moments that are too large, or that the real one lacks, and can choose the wrong order."], "values": {"sites": {"Ir": {"isomer_shift_mm_per_s": 1.2, "quadrupole_splitting_mm_per_s": 2.47, "Vzz_1e21_V_per_m2": 15.8, "asymmetry": 0.33, "Vzz_axis": "along a", "contact_hyperfine_field_T": null}}}, "structure": {"cell": {"a": 3.565, "b": 3.964, "c": 4.061}, "sites": [["Nb", "1a", 0, 0, 0], ["Fe", "1g", 0, 0.5, 0.5], ["Ru", "1f", 0.5, 0.5, 0], ["Ir", "1d", 0.5, 0, 0.5]], "relaxed_in": "r²SCAN", "starting_structure": "a calculated one from the Alexandria database"}, "ground_state": {"method": "r²SCAN", "program": "dft", "energy_above_hull_meV_per_atom": 67, "magnetic_order": "antiferromagnetic"}, "notes_on_the_results": {"notes": ["The parameters are for atoms at rest. Velocities are for the γ ray of 73 keV. The splitting has the sign of eQVzz, for the ground level's tabulated quadrupole moment Q of +751 mb (Stone, IAEA, INDC(NDS)-0833, 2021).", "At Ir the calculation gives a contact hyperfine field of zero.", "By Löwdin's projections in the DFT code, Ir's d orbitals hold 7.98 electrons, and dxy + dx²−y² − (dxz + dyz)/2 − dz² is −0.03, with z along the axis of Vzz. These counts move charge from anions to cations, so they compare only between sites with like neighbours, and to about 0.03 electron. A positive imbalance makes Vzz more positive, but uneven p orbitals, which aren't counted, often outweigh it.", "The isomer shift is against Ir metal, from the density at the nucleus by a straight line that is fitted to the measured shifts of 7 sites. So few sites make the known error itself unsure, and five of them are complex ions, which we calculated in salts of our own choice."]}, "run_times": {"this_property": ["r²SCAN single point with electric field gradients (8 atoms, 3,584 k-points, spin-polarised): 65 s on 16 vCPUs (Intel Xeon).", "r²SCAN single point with electric field gradients on a coarser k-mesh as a check (8 atoms, 1,536 k-points, spin-polarised): 1.9 min on 16 vCPUs (Intel Xeon).", "r²SCAN single point (8 atoms, 800 k-points, spin-polarised): 34 s on 16 vCPUs (AMD EPYC).", "Together these used 58 vCPU-minutes."]}}